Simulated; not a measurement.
{"formula": "ZnMnCr4S8", "space_group": "F-43m", "property": "electric field gradients and quadrupole couplings", "method": {"name": "r²SCAN", "program": "dft", "known_error": "In our tests on 74 crystals, none a known magnet or with a U, 83 quadrupole couplings lay typically 10% from the measured ones, but small ones can be far off, and in four salts with nearly degenerate d orbitals Fe's Mössbauer splittings were mostly 1.6 to 3 times too large."}, "notes": ["The gradients are for atoms at rest. Vzz is the tensor's principal value of largest size. A coupling is the size of eQVzz/h, for the isotope's tabulated quadrupole moment Q (Stone, IAEA, INDC(NDS)-0833, 2021). A site's number counts its element's sites in the structure's order.", "The gradients are those of the magnetic state, whose order, uneven filling of the orbitals or slight distortion can give a site a gradient or an asymmetry that the structure's symmetry forbids. Where it makes a site's atoms differ, the largest is given. An NQR line leaves out the hyperfine field of that order, which would split it.", "The remaining notes are on the crystal's structure and ground state.", "r²SCAN can choose the wrong magnetic order, or give one to a crystal that really has none."], "caution": "The crystal's structure or ground state is in some doubt; see the notes after the results.", "structure": {"cell": {"a": 10.045}, "sites": [["Zn", "4a", 0, 0, 0], ["Mn", "4c", 0.25, 0.25, 0.25], ["Cr", "16e", 0.6246, 0.6246, 0.6246], ["S", "16e", 0.3861, 0.3861, 0.3861], ["S", "16e", 0.8651, 0.8651, 0.8651]], "relaxed_in": "r²SCAN", "starting_structure": "a calculated one from the Materials Project"}, "values": {"sites": {"Zn": {"Vzz_1e21_V_per_m2": 0.0}, "Mn": {"Vzz_1e21_V_per_m2": 0.0}, "Cr": {"Vzz_1e21_V_per_m2": -0.89, "asymmetry": 0.0, "isotope": "53Cr", "quadrupole_coupling_size_MHz": 3.23, "highest_NQR_line_MHz": 1.62}, "S1": {"Vzz_1e21_V_per_m2": 0.36, "asymmetry": 0.0, "Vzz_axis": "along ⟨111⟩ (towards a neighbouring Mn)", "isotope": "33S", "quadrupole_coupling_size_MHz": 0.603, "highest_NQR_line_MHz": 0.302}, "S2": {"Vzz_1e21_V_per_m2": 3.14, "asymmetry": 0.0, "Vzz_axis": "along ⟨111⟩ (towards a neighbouring Zn)", "isotope": "33S", "quadrupole_coupling_size_MHz": 5.27, "highest_NQR_line_MHz": 2.64}}}, "ground_state": {"method": "r²SCAN", "program": "dft", "energy_above_hull_meV_per_atom": 1, "magnetic_order": "ferrimagnetic"}, "notes_on_the_results": {"notes": ["By Löwdin's projections, S1's p orbital along the axis of Vzz holds 1.62 electrons, and the two across it 1.61 each on average; S2's p orbital along the axis of Vzz holds 1.62 electrons, and the two across it 1.62 each on average. These counts move charge from anions to cations, so they compare only between sites with like neighbours, and to about 0.03 electron. In our tests an imbalance of under 0.2 electron followed the gradient poorly.", "The remaining notes are on the crystal's structure and ground state.", "Without a U, the gap in r²SCAN of a compound with moments on an open d shell can be several times too narrow."]}, "run_times": {"this_property": ["r²SCAN single point with electric field gradients (14 atoms, 6×6×6 k-mesh, spin-polarised): 47 s on 4 vCPUs (AMD EPYC).", "r²SCAN single point (14 atoms, 6×6×6 k-mesh, spin-polarised): 48 s on 4 vCPUs (AMD EPYC).", "Together these used 6.3 vCPU-minutes."]}}